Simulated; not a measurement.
{"formula": "Mg2InTaO6", "space_group": "R3", "property": "Bader charges", "method": {"name": "r²SCAN, with Bader's analysis of the density", "program": "our DFT code", "known_error": "In our tests on over 100 crystals, our DFT code's and VASP's mean charges of an element differed by 0.01 e in the median, and by about 0.3 e at most, in perchlorates, where our DFT code's match a calculation with all the electrons."}, "notes": ["A Bader charge is not an oxidation state: in a salt it's usually smaller, and in an alloy it also counts how the atoms share the space.", "Our own script averages the atoms' charges, and gives any maximum of the density on a bond between two like atoms of a non-metal or metalloid to those atoms.", "The values leave out spin–orbit coupling.", "The remaining notes are on the crystal's structure and ground state.", "In a wide-gap oxide of Ti, V, Nb, Ta, Mo or W, the gap in r²SCAN is typically 0 to 15% below the measured edge of absorption, by our tests."], "structure": {"cell": {"a": 5.241, "c": 14.131}, "sites": [["Mg", "3a", 0, 0, 0], ["Mg", "3a", 0, 0, 0.5003], ["In", "3a", 0, 0, 0.2135], ["Ta", "3a", 0, 0, 0.7071], ["O", "9b", 0.009, 0.7143, 0.6087], ["O", "9b", 0.0275, 0.3421, 0.7699]], "relaxed_in": "r²SCAN", "starting_structure": "a calculated one, made by putting other elements into a structure from the Materials Project or the Crystallography Open Database and relaxing it with the learned potential PET-OMat"}, "values": {"mean_charges_e": {"Mg": 1.76, "In": 1.98, "Ta": 3.02, "O": -1.42}, "mean_basin_volumes_Å3": {"Mg": 4.7, "In": 11.7, "Ta": 9.1, "O": 13.6}}, "ground_state": {"method": "r²SCAN", "program": "our DFT code", "energy_above_hull_meV_per_atom": 21, "magnetic_order": "none"}, "run_times": {"this_property": ["Our DFT code, r²SCAN single point with Bader charges (10 atoms, 7×7×7 k-mesh): 13 s on 4 vCPUs (AMD EPYC)."]}}